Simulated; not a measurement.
{"formula": "C17H14CuN3S", "space_group": "P-1", "property": "spin–orbit splittings at the band edges", "method": {"name": "r²SCAN with spin–orbit coupling", "program": "dft", "known_error": "In our tests on 11 semiconductors with no atom heavier than tellurium, r²SCAN's split-off energies were typically 5% under the measured ones (in Carrier and Wei, arXiv:cond-mat/0403409), while its gaps are usually too narrow, and its spin splittings have had only one test against measurement (Sakano et al., arXiv:1205.3005)."}, "notes": ["The bands, and so the gap, were made self-consistent with spin–orbit coupling, with no atom moved.", "The crystal has an inversion, which with time reversal keeps every level twofold, so no band's spins are split.", "Coordinates of k are in the reciprocal axes of the conventional cell.", "The remaining notes are on the crystal's structure and ground state.", "r²SCAN+rVV10 puts Cu's and Ag's filled d levels too high, so such a compound's gap is typically 0.6 to 1.1 eV too narrow, and can close."], "values": {"r²SCAN_gap_without_the_coupling_eV": 1.18, "r²SCAN_gap_with_the_coupling_eV": 1.18, "valence_top_at": "near k = (−0.5, 0.5, 0.04)", "conduction_bottom_at": "near k = (−0.5, 0.5, 0.04)", "valence_spin_splitting_meV": 0, "valence_spin_splitting_coefficient_α_eV_Å": 0, "conduction_spin_splitting_meV": 0, "conduction_spin_splitting_coefficient_α_eV_Å": 0}, "structure": {"cell": {"a": 5.911, "b": 9.748, "c": 12.637, "alpha": 90.62, "beta": 103.54, "gamma": 97.98}, "sites": [["N", "2i", 0.0331, 0.4373, 0.2269], ["N", "2i", 0.307, 0.5072, 0.6586], ["N", "2i", 0.4044, 0.36, 0.0538], ["H", "2i", 0.0136, 0.9516, 0.3996], ["H", "2i", 0.0447, 0.1923, 0.4463], ["H", "2i", 0.0993, 0.6533, 0.2181], ["H", "2i", 0.1322, 0.5938, 0.3513], ["H", "2i", 0.1485, 0.1725, 0.9033], ["H", "2i", 0.2147, -0.0047, 0.114], ["H", "2i", 0.2495, 0.2271, 0.2028], ["H", "2i", 0.2464, 0.3061, 0.7099], ["H", "2i", 0.3425, 0.4348, 0.8161], ["H", "2i", 0.3699, 0.9484, 0.3298], ["H", "2i", 0.3405, 0.2044, 0.5906], ["H", "2i", 0.4459, 0.873, 0.7484], ["H", "2i", 0.4067, 0.3561, 0.4407], ["H", "2i", 0.4744, 0.1083, 0.8305], ["Cu", "2i", 0.1385, 0.4193, 0.0926], ["C", "2i", 0.0243, 0.5776, 0.2676], ["C", "2i", 0.0715, 0.0233, 0.1458], ["C", "2i", 0.0898, 0.154, 0.1941], ["C", "2i", 0.0851, 0.661, 0.7306], ["C", "2i", 0.1099, 0.8051, 0.5221], ["C", "2i", 0.0977, 0.8056, 0.7692], ["C", "2i", 0.1428, 0.8862, 0.4357], ["C", "2i", 0.1323, 0.0711, 0.8639], ["C", "2i", 0.2258, 0.6233, 0.6529], ["C", "2i", 0.2284, 0.4111, 0.7339], ["C", "2i", 0.2724, 0.718, 0.5676], ["C", "2i", 0.2999, 0.9022, 0.7772], ["C", "2i", 0.3165, 0.0341, 0.8238], ["C", "2i", 0.3421, 0.8836, 0.3959], ["C", "2i", 0.4325, 0.6531, 0.9814], ["C", "2i", 0.4708, 0.7143, 0.5258], ["C", "2i", 0.5052, 0.7978, 0.4412], ["S", "2i", 0.2093, 0.6687, 0.0351]], "relaxed_in": "r²SCAN+rVV10", "starting_structure": "a measured one from the Crystallography Open Database"}, "ground_state": {"method": "r²SCAN+rVV10", "program": "dft", "energy_above_hull_meV_per_atom": 221, "magnetic_order": "none"}, "notes_on_the_results": {"notes": ["Without the coupling, neither edge is a threefold level that lies clear of the other bands, so no split-off energy is given.", "The remaining notes are on the crystal's structure and ground state.", "Its volume ends 7% smaller than in the measured structure from which it began. The calculation leaves out thermal and zero-point expansion."]}, "run_times": {"this_property": ["r²SCAN single point, 2 runs (72 atoms): 10 s (16 k-points) and 31 s (72 k-points) on 16 vCPUs (AMD EPYC).", "r²SCAN single point with band energies, 3 runs (72 atoms, 16 k-points): from 14 s (bands at 15 k-points) to 54 s (bands at 86 k-points) on 16 vCPUs (AMD EPYC), summing to 83 s.", "r²SCAN+SOC single point with band energies (72 atoms, 16 k-points, with a search for the band edges over many further k-points): 43 s on 16 vCPUs (AMD EPYC).", "Together these used 45 vCPU-minutes."]}}